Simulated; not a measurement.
{"formula": "BiSbSe3", "space_group": "Pnma", "property": "shifts of the vibrations at Γ with pressure", "method": {"name": "harmonic modes at Γ, from force constants by displacements in r²SCAN+rVV10, in cells with 2% less and more volume, with the shape and atoms relaxed", "program": "The DFT code, with our own scripts for the modes and their slopes", "known_error": "In our tests on 14 insulators without moments, half of 62 measured slopes, all under 10 cm⁻¹ per GPa, were met within 0.4, and nine in ten within 1.1."}, "notes": ["A Grüneisen parameter is −d ln ν/d ln V, and a slope is that times the frequency over the bulk modulus, both at zero pressure and 0 K.", "Under 50 cm⁻¹ neither a Grüneisen parameter nor a slope counts as a value, since a small error in the forces can change them much.", "In our tests, two codes' Grüneisen parameters differed by up to 0.15 for lines above 170 cm⁻¹, and mostly by up to 0.4 for those from 90 to 150, and none under 90 was compared. For a line near 90 cm⁻¹ that pressure softens fast, they were −5.9 and −4.4.", "Polar modes are taken at their transverse frequencies.", "The vibrations are calculated without spin–orbit coupling, which can shift them with such heavy atoms.", "The remaining notes are on the crystal's structure and ground state.", "The ground state's band edges weren't searched for again with spin–orbit coupling, so its gap with that may be too wide. The ground state's two gaps alone don't show whether spin–orbit coupling has inverted the bands.", "Without spin–orbit coupling, the gap in r²SCAN+rVV10 of a compound of Pb, Bi or Po can be far wider than the real one, as it is in PbTe and Bi₂Te₃.", "With spin–orbit coupling a gap in r²SCAN+rVV10 is usually too narrow, unless the bands are inverted, so it needn't be nearer the real one than the gap without."], "caution": "Some of these results are doubtful; see the notes after them.", "values": {"highest_mode_slope_cm-1_per_GPa": -3.8, "highest_mode_gruneisen_parameter": -0.51, "least_gruneisen_parameter_of_modes_from_50_cm-1": -0.8, "modes": [{"frequency_cm-1": 16, "symmetry": "Au", "allowed_in": "neither Raman nor infrared", "gruneisen_parameter": null, "slope_cm-1_per_GPa": null, "kinetic_energy_and_motion": "Bi 43%, Se 36%, Sb 21%"}, {"frequency_cm-1": 17, "symmetry": "B1u", "allowed_in": "infrared", "gruneisen_parameter": null, "slope_cm-1_per_GPa": null, "kinetic_energy_and_motion": "Bi 42%, Se 36%, Sb 23%"}, {"frequency_cm-1": 32, "symmetry": "B2g", "allowed_in": "Raman", "gruneisen_parameter": null, "slope_cm-1_per_GPa": null, "kinetic_energy_and_motion": "Bi 65%, Se 26%"}, {"frequency_cm-1": 39, "symmetry": "B3u", "allowed_in": "infrared", "gruneisen_parameter": null, "slope_cm-1_per_GPa": null, "kinetic_energy_and_motion": "Bi 55%, Se 38%"}, {"frequency_cm-1": 39, "symmetry": "Ag", "allowed_in": "Raman", "gruneisen_parameter": null, "slope_cm-1_per_GPa": null, "kinetic_energy_and_motion": "Bi 70%, Se 18%"}, {"frequency_cm-1": 42, "symmetry": "B1g", "allowed_in": "Raman", "gruneisen_parameter": null, "slope_cm-1_per_GPa": null, "kinetic_energy_and_motion": "Bi 63%, Se 24%"}, {"frequency_cm-1": 43, "symmetry": "B3u", "allowed_in": "infrared", "gruneisen_parameter": null, "slope_cm-1_per_GPa": null, "kinetic_energy_and_motion": "Sb 54%, Se 33%"}, {"frequency_cm-1": 44, "symmetry": "B3g", "allowed_in": "Raman", "gruneisen_parameter": null, "slope_cm-1_per_GPa": null, "kinetic_energy_and_motion": "Bi 75%, Se 20%"}, {"frequency_cm-1": 51, "symmetry": "Ag", "allowed_in": "Raman", "gruneisen_parameter": 0.4, "slope_cm-1_per_GPa": 0.7, "kinetic_energy_and_motion": "Sb 39%, Bi 31%, Se 30%"}, {"frequency_cm-1": 51, "symmetry": "B1u", "allowed_in": "infrared", "gruneisen_parameter": 4.0, "slope_cm-1_per_GPa": 7.5, "kinetic_energy_and_motion": "Sb 40%, Se 33%, Bi 27%"}, {"frequency_cm-1": 51, "symmetry": "Au", "allowed_in": "neither Raman nor infrared", "gruneisen_parameter": 1.2, "slope_cm-1_per_GPa": 2.3, "kinetic_energy_and_motion": "Sb 45%, Bi 32%, Se 22%"}, {"frequency_cm-1": 52, "symmetry": "B1g", "allowed_in": "Raman", "gruneisen_parameter": 1.3, "slope_cm-1_per_GPa": 2.5, "kinetic_energy_and_motion": "Sb 69%, Bi 17%"}, {"frequency_cm-1": 52, "symmetry": "B2u", "allowed_in": "infrared", "gruneisen_parameter": 1.1, "slope_cm-1_per_GPa": 2.1, "kinetic_energy_and_motion": "Sb 40%, Bi 39%, Se 21%"}, {"frequency_cm-1": 53, "symmetry": "B3g", "allowed_in": "Raman", "gruneisen_parameter": 1.6, "slope_cm-1_per_GPa": 3.0, "kinetic_energy_and_motion": "Sb 77%, Se 17%"}, {"frequency_cm-1": 60, "symmetry": "B2g", "allowed_in": "Raman", "gruneisen_parameter": 2.6, "slope_cm-1_per_GPa": 5.7, "kinetic_energy_and_motion": "Sb 43%, Se 42%"}, {"frequency_cm-1": 67, "symmetry": "Ag", "allowed_in": "Raman", "gruneisen_parameter": 1.9, "slope_cm-1_per_GPa": 4.5, "kinetic_energy_and_motion": "Se 51%, Sb 48%"}, {"frequency_cm-1": 76, "symmetry": "B1u", "allowed_in": "infrared", "gruneisen_parameter": 1.7, "slope_cm-1_per_GPa": 4.7, "kinetic_energy_and_motion": "Bi 46%, Se 41%; stretches Bi–Se"}, {"frequency_cm-1": 77, "symmetry": "B2g", "allowed_in": "Raman", "gruneisen_parameter": 1.1, "slope_cm-1_per_GPa": 3.2, "kinetic_energy_and_motion": "Sb 47%, Se 40%"}, {"frequency_cm-1": 79, "symmetry": "B3u", "allowed_in": "infrared", "gruneisen_parameter": 2.3, "slope_cm-1_per_GPa": 6.5, "kinetic_energy_and_motion": "Bi 51%, Se 38%; stretches Bi–Se"}, {"frequency_cm-1": 87, "symmetry": "B2g", "allowed_in": "Raman", "gruneisen_parameter": 0.5, "slope_cm-1_per_GPa": 1.6, "kinetic_energy_and_motion": "Bi 43%, Se 42%"}, {"frequency_cm-1": 89, "symmetry": "B3u", "allowed_in": "infrared", "gruneisen_parameter": 0.5, "slope_cm-1_per_GPa": 1.5, "kinetic_energy_and_motion": "Se 69%, Sb 25%; stretches Bi–Se"}, {"frequency_cm-1": 89, "symmetry": "B2u", "allowed_in": "infrared", "gruneisen_parameter": 1.8, "slope_cm-1_per_GPa": 5.8, "kinetic_energy_and_motion": "Se 58%, Sb 31%; stretches Sb–Se"}, {"frequency_cm-1": 91, "symmetry": "Ag", "allowed_in": "Raman", "gruneisen_parameter": 0.8, "slope_cm-1_per_GPa": 2.7, "kinetic_energy_and_motion": "Bi 41%, Se 41%, Sb 18%"}, {"frequency_cm-1": 91, "symmetry": "Au", "allowed_in": "neither Raman nor infrared", "gruneisen_parameter": 1.7, "slope_cm-1_per_GPa": 5.6, "kinetic_energy_and_motion": "Se 66%, Sb 23%; stretches Sb–Se and Bi–Se"}, {"frequency_cm-1": 97, "symmetry": "B1u", "allowed_in": "infrared", "gruneisen_parameter": 1.2, "slope_cm-1_per_GPa": 4.3, "kinetic_energy_and_motion": "Se 77%, Sb 20%; stretches Bi–Se"}, {"frequency_cm-1": 99, "symmetry": "B2g", "allowed_in": "Raman", "gruneisen_parameter": 1.6, "slope_cm-1_per_GPa": 5.8, "kinetic_energy_and_motion": "Se 79%, Bi 19%; stretches Bi–Se"}, {"frequency_cm-1": 104, "symmetry": "B1g", "allowed_in": "Raman", "gruneisen_parameter": 0.8, "slope_cm-1_per_GPa": 3.0, "kinetic_energy_and_motion": "Se 90%; stretches Bi–Se and Sb–Se"}, {"frequency_cm-1": 104, "symmetry": "B3g", "allowed_in": "Raman", "gruneisen_parameter": 0.9, "slope_cm-1_per_GPa": 3.5, "kinetic_energy_and_motion": "Se 88%; stretches Bi–Se and Sb–Se"}, {"frequency_cm-1": 112, "symmetry": "Ag", "allowed_in": "Raman", "gruneisen_parameter": 1.8, "slope_cm-1_per_GPa": 7.2, "kinetic_energy_and_motion": "Se 85%; stretches Bi–Se"}, {"frequency_cm-1": 118, "symmetry": "Ag", "allowed_in": "Raman", "gruneisen_parameter": 1.0, "slope_cm-1_per_GPa": 4.1, "kinetic_energy_and_motion": "Se 79%, Bi 18%; stretches Bi–Se"}, {"frequency_cm-1": 123, "symmetry": "Au", "allowed_in": "neither Raman nor infrared", "gruneisen_parameter": 0.8, "slope_cm-1_per_GPa": 3.5, "kinetic_energy_and_motion": "Se 87%; stretches Sb–Se"}, {"frequency_cm-1": 125, "symmetry": "B2g", "allowed_in": "Raman", "gruneisen_parameter": 1.2, "slope_cm-1_per_GPa": 5.4, "kinetic_energy_and_motion": "Se 82%; stretches Bi–Se"}, {"frequency_cm-1": 125, "symmetry": "B2u", "allowed_in": "infrared", "gruneisen_parameter": 0.8, "slope_cm-1_per_GPa": 3.7, "kinetic_energy_and_motion": "Se 91%; stretches Sb–Se"}, {"frequency_cm-1": 129, "symmetry": "B1g", "allowed_in": "Raman", "gruneisen_parameter": 0.5, "slope_cm-1_per_GPa": 2.1, "kinetic_energy_and_motion": "Se 78%, Sb 16%; stretches Sb–Se"}, {"frequency_cm-1": 131, "symmetry": "B3g", "allowed_in": "Raman", "gruneisen_parameter": 0.6, "slope_cm-1_per_GPa": 2.8, "kinetic_energy_and_motion": "Se 82%, Sb 15%; stretches Sb–Se"}, {"frequency_cm-1": 133, "symmetry": "B3u", "allowed_in": "infrared", "gruneisen_parameter": 0.5, "slope_cm-1_per_GPa": 2.3, "kinetic_energy_and_motion": "Se 82%; stretches Bi–Se and Sb–Se"}, {"frequency_cm-1": 136, "symmetry": "B1u", "allowed_in": "infrared", "gruneisen_parameter": 1.0, "slope_cm-1_per_GPa": 5.0, "kinetic_energy_and_motion": "Se 82%; stretches Bi–Se and Sb–Se"}, {"frequency_cm-1": 137, "symmetry": "B3g", "allowed_in": "Raman", "gruneisen_parameter": 0.5, "slope_cm-1_per_GPa": 2.6, "kinetic_energy_and_motion": "Se 93%; stretches Bi–Se"}, {"frequency_cm-1": 138, "symmetry": "Au", "allowed_in": "neither Raman nor infrared", "gruneisen_parameter": 0.4, "slope_cm-1_per_GPa": 2.1, "kinetic_energy_and_motion": "Se 89%; stretches Bi–Se"}, {"frequency_cm-1": 138, "symmetry": "B2u", "allowed_in": "infrared", "gruneisen_parameter": 0.4, "slope_cm-1_per_GPa": 2.1, "kinetic_energy_and_motion": "Se 88%; stretches Bi–Se"}, {"frequency_cm-1": 138, "symmetry": "B1g", "allowed_in": "Raman", "gruneisen_parameter": 0.6, "slope_cm-1_per_GPa": 2.9, "kinetic_energy_and_motion": "Se 94%; stretches Bi–Se"}, {"frequency_cm-1": 141, "symmetry": "B3u", "allowed_in": "infrared", "gruneisen_parameter": 0.7, "slope_cm-1_per_GPa": 3.8, "kinetic_energy_and_motion": "Se 98%; stretches Bi–Se"}, {"frequency_cm-1": 141, "symmetry": "B1u", "allowed_in": "infrared", "gruneisen_parameter": 0.6, "slope_cm-1_per_GPa": 3.1, "kinetic_energy_and_motion": "Se 95%; stretches Bi–Se"}, {"frequency_cm-1": 148, "symmetry": "Ag", "allowed_in": "Raman", "gruneisen_parameter": -0.8, "slope_cm-1_per_GPa": -4.1, "kinetic_energy_and_motion": "Se 77%; stretches Bi–Se"}, {"frequency_cm-1": 159, "symmetry": "B2g", "allowed_in": "Raman", "gruneisen_parameter": 0.2, "slope_cm-1_per_GPa": 0.9, "kinetic_energy_and_motion": "Se 93%; stretches Bi–Se"}, {"frequency_cm-1": 162, "symmetry": "Ag", "allowed_in": "Raman", "gruneisen_parameter": 0.2, "slope_cm-1_per_GPa": 1.3, "kinetic_energy_and_motion": "Se 89%; stretches Bi–Se"}, {"frequency_cm-1": 167, "symmetry": "B3u", "allowed_in": "infrared", "gruneisen_parameter": -0.3, "slope_cm-1_per_GPa": -1.9, "kinetic_energy_and_motion": "Se 83%; stretches Bi–Se and Sb–Se"}, {"frequency_cm-1": 172, "symmetry": "B2g", "allowed_in": "Raman", "gruneisen_parameter": 0.19, "slope_cm-1_per_GPa": 1.2, "kinetic_energy_and_motion": "Se 76%; stretches Bi–Se"}, {"frequency_cm-1": 173, "symmetry": "B1u", "allowed_in": "infrared", "gruneisen_parameter": -0.13, "slope_cm-1_per_GPa": -0.8, "kinetic_energy_and_motion": "Se 62%, Sb 24%; stretches Sb–Se and Bi–Se"}, {"frequency_cm-1": 181, "symmetry": "B1u", "allowed_in": "infrared", "gruneisen_parameter": -0.02, "slope_cm-1_per_GPa": -0.1, "kinetic_energy_and_motion": "Se 76%; stretches Bi–Se and Sb–Se"}, {"frequency_cm-1": 181, "symmetry": "Ag", "allowed_in": "Raman", "gruneisen_parameter": -0.08, "slope_cm-1_per_GPa": -0.5, "kinetic_energy_and_motion": "Se 71%, Sb 27%; stretches Sb–Se"}, {"frequency_cm-1": 185, "symmetry": "B2g", "allowed_in": "Raman", "gruneisen_parameter": -0.42, "slope_cm-1_per_GPa": -2.9, "kinetic_energy_and_motion": "Se 68%, Sb 24%; stretches Sb–Se"}, {"frequency_cm-1": 187, "symmetry": "B3u", "allowed_in": "infrared", "gruneisen_parameter": 0.45, "slope_cm-1_per_GPa": 3.1, "kinetic_energy_and_motion": "Se 55%, Sb 34%; stretches Sb–Se"}, {"frequency_cm-1": 194, "symmetry": "Ag", "allowed_in": "Raman", "gruneisen_parameter": -0.04, "slope_cm-1_per_GPa": -0.3, "kinetic_energy_and_motion": "Se 58%, Sb 32%; stretches Sb–Se"}, {"frequency_cm-1": 198, "symmetry": "B2g", "allowed_in": "Raman", "gruneisen_parameter": 0.19, "slope_cm-1_per_GPa": 1.4, "kinetic_energy_and_motion": "Se 52%, Sb 43%; stretches Sb–Se"}, {"frequency_cm-1": 200, "symmetry": "B1u", "allowed_in": "infrared", "gruneisen_parameter": -0.47, "slope_cm-1_per_GPa": -3.4, "kinetic_energy_and_motion": "Se 57%, Sb 40%; stretches Sb–Se"}, {"frequency_cm-1": 203, "symmetry": "B3u", "allowed_in": "infrared", "gruneisen_parameter": -0.51, "slope_cm-1_per_GPa": -3.8, "kinetic_energy_and_motion": "Se 62%, Sb 28%; stretches Sb–Se"}], "bulk_modulus_GPa": 27, "percent_change_of_axes_for_1_percent_of_volume": {"a": 0.11, "b": 0.14, "c": 0.75}}, "structure": {"cell": {"a": 10.868, "b": 4.076, "c": 13.413}, "sites": [["Bi", "4c", 0.163, 0.25, 0.0378], ["Sb", "4c", 0.0363, 0.25, 0.6367], ["Se", "4c", 0.1457, 0.25, 0.4605], ["Se", "4c", 0.3183, 0.25, 0.2102], ["Se", "4c", 0.4741, 0.25, 0.6293]], "relaxed_in": "r²SCAN+rVV10", "starting_structure": "a calculated one from the Alexandria database"}, "ground_state": {"method": "r²SCAN+rVV10", "program": "dft", "energy_above_hull_meV_per_atom": 13, "magnetic_order": "none"}, "notes_on_the_results": {"notes": ["The lowest frequency is too near zero to tell whether the crystal would distort, since for such a vibration a real one under 20 cm⁻¹ can't be told from an imaginary one.", "A separate calculation of its harmonic spectrum, by frozen waves, found no imaginary mode at its own wavevectors.", "The remaining notes are on the crystal's structure and ground state.", "Another structure of this formula, one from the Materials Project in space group Pnma too but with its atoms arranged differently, lies 8 meV per atom below the crystal."]}, "run_times": {"this_property": ["r²SCAN+rVV10 relaxation in a fixed cell, 8 runs (20 atoms, 72 k-points): from 28 s (3 steps) to 58 s (7 steps) on 16 vCPUs (AMD EPYC), summing to 5.8 min.", "r²SCAN+rVV10 finite-difference Γ-point phonons with their ground state, 4 runs (20 atoms): from 6.0 min (48 k-points) to 31 min (162 k-points) on 16 vCPUs, summing to 76 min.", "Together these used 22 vCPU-hours."]}}